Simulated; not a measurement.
{"formula": "Ce3Si2S8Br", "space_group": "C2/c", "property": "surface energy and band edges", "of": {"face": "(2 0 -1)", "termination": "S, with S at 0.18 Å, S at 0.44 Å and S at 0.88 Å beneath it as cut"}, "method": {"name": "r²SCAN on a slab", "program": "dft", "known_error": "Magnets with a gap are untested, and on ten faces of other crystals ionisation energies were on average 0.8 eV too low in r²SCAN and 0.4 eV off in HSE06, and up to 1.7 and 1.1 too low."}, "notes": ["The slab was started in the crystal's magnetic order, and no other was tried at the face.", "Its f electrons can settle in other orbitals than the crystal's, which isn't checked directly. In our tests that moved a metal's surface energy by about 0.1 J/m², and made an oxide's far too high.", "The band edges are the crystal's own, and leave out the face's states in the gap.", "The moments are sizes, for each element's outermost atoms, however deep those lie. Each is within a sphere whose radius is about 0.4 of its atom's shortest bond, so a change in that bond at the face changes the value by that alone.", "The cut breaks 10.1 Ce–S (2.92 to 3.28 Å) and 2.0 Ce–Br (3.38 Å) bonds per nm², for the two new faces together.", "The slab's atoms weren't shaken in DFT, so any distortion that orders the orbitals at the face may have been missed. In our tests with a U on six faces whose ions have a choice of orbitals, shaking lowered two surface energies, by 12 and 23%.", "The slab is bare and stoichiometric. A learned potential (PET-OMat) chose its cut and starting positions, from which r²SCAN relaxed it, with its middle held. A reconstruction may have been missed.", "The remaining notes are on the crystal's structure and ground state.", "r²SCAN leaves the 4f electron of trivalent Ce at the Fermi level, which can make an insulator a metal. A partly filled 4f shell has several states in r²SCAN, and a calculation can end in one that is up to 0.1 eV per atom above the lowest.", "r²SCAN can choose the wrong magnetic order, or give one to a crystal that really has none."], "caution": "Some of these results are doubtful; see the notes after them.", "structure": {"cell": {"a": 15.817, "b": 7.783, "c": 11.015, "beta": 97.07}, "sites": [["Ce", "4e", 0, 0.1093, 0.25], ["Ce", "8f", 0.1953, 0.3778, 0.6845], ["Si", "8f", 0.1603, 0.0334, 0.0307], ["S", "8f", 0.067, 0.1549, 0.5506], ["S", "8f", 0.1457, 0.2473, 0.1434], ["S", "8f", 0.1489, 0.0924, 0.8421], ["S", "8f", 0.2167, 0.4288, 0.4151], ["Br", "4e", 0, 0.5055, 0.25]], "relaxed_in": "r²SCAN", "starting_structure": "a measured one from the Crystallography Open Database", "slab": {"atoms": 84, "thickness_A": 20.3, "surface_cell": {"a": 7.78, "b": 13.33, "gamma": 73.0}}}, "values": {"surface_energy_J_per_m2": 0.38, "ionisation_energy_eV": 5.63, "electron_affinity_eV": 4.67, "gap_at_face_eV": 0.57, "filled_surface_states_above_valence_top_eV": 0.2, "empty_surface_states_below_conduction_bottom_eV": 0.19, "tensile_surface_stress_averaged_over_directions_N_per_m": 0.8, "outer_atoms_move_out_from_slab_middle_A": {"S": -0.06}, "moment_within_spheres_of_topmost_atoms_μB": {"Ce": 1.0}, "their_moment_within_spheres_in_the_crystal_μB": {"Ce": 0.99}}, "ground_state": {"method": "r²SCAN", "program": "dft", "energy_above_hull_meV_per_atom": 0, "magnetic_order": "ferrimagnetic", "kind_of_order_is_decided_in_this_method": false}, "notes_on_the_results": {"notes": ["Those differ slightly, which adds to the error of any difference between the runs, and can by itself fail a check.", "A calculation of the band edges in HSE06 failed.", "The remaining notes are on the crystal's structure and ground state.", "The magnetic order is undecided, since the lowest states are too close to rank with confidence.", "Beside the open 4f shell of trivalent Ce, the gap in r²SCAN usually opens at the 4f levels, and one of this size was typically a third of HSE06's in our tests."]}, "run_times": {"this_property": ["The learned potential PET-OMat, first guess at the structure, which DFT may not use (28 atoms): 9 s on 4 vCPUs (AMD EPYC).", "The learned potential PET-OMat, screening and relaxations of candidate slabs, 4 runs: from 47 s (at most 96 atoms, 1 face) to 5.4 min (at most 96 atoms, 12 faces) on 16 vCPUs, summing to 10 min.", "r²SCAN relaxation in a fixed cell, 6 runs (spin-polarised, cell with vacuum): from 3.3 min (28 atoms, 9 k-points, 7 steps) to 16 min (84 atoms, 6 k-points, 12 steps) on 16 vCPUs (Intel Xeon), summing to 51 min.", "r²SCAN single point, 13 runs (spin-polarised): from 60 s (28 atoms, 6 k-points, cell with vacuum) to 29 min (84 atoms, 12 k-points, cell with vacuum) on 16 vCPUs (Intel Xeon), summing to 2.3 h.", "r²SCAN single point (84 atoms, 35 k-points, spin-polarised, cell with vacuum): 47 min on 32 vCPUs (Intel Xeon).", "r²SCAN single point with band energies, 3 runs (spin-polarised, cell with vacuum): from 8.8 min to 18 min (both of those: 84 atoms, 12 k-points, bands at 17 k-points) on 16 vCPUs, summing to 38 min.", "HSE06 single point with band energies (28 atoms, 15 k-points, bands at 4 k-points, spin-polarised): 32 min on 32 vCPUs (Intel Xeon).", "r²SCAN single point with band energies, 2 runs (28 atoms, bands at 1 k-point, spin-polarised): 7.2 min (15 k-points) and 12 min (30 k-points) on 16 vCPUs (Intel Xeon).", "HSE06 single point, with its SCF unconverged, 4 runs (56 atoms, spin-polarised, cell with vacuum): from 30 min (4 k-points) to 56 min (6 k-points) on 32 vCPUs (Intel Xeon), summing to 2.6 h.", "HSE06 single point, with its SCF unconverged, 2 runs (28 atoms, 6 k-points, spin-polarised, cell with vacuum): 3.5 to 11 min each on 16 vCPUs.", "r²SCAN single point, with its SCF unconverged (28 atoms, 4×4×4 k-mesh, spin-polarised): 11 min on 16 vCPUs (Intel Xeon).", "r²SCAN single point (28 atoms, 4×4×4 k-mesh, spin-polarised): 21 min on 16 vCPUs (Intel Xeon).", "Together these used 208 vCPU-hours.", "These runs were for 4 cuts of its faces together."]}}